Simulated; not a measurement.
{"formula": "Sr2ZnZrS5", "space_group": "Cmc2_1", "property": "lattice thermal conductivity", "of": {"temperature_K": 300}, "method": {"name": "the phonons' Boltzmann equation with three-phonon, four-phonon and isotope scattering, and wave-like tunnelling between branches, on forces from r²SCAN", "program": "The DFT code, phono3py 4.13 and FourPhonon 1.3, with our own scripts for the force constants", "known_error": "In our test of r²SCAN near 300 K on 7 crystals with such strongly damped phonons, it was typically a factor of 1.4 from the measured value, and mostly too low."}, "notes": ["The crystal is taken as perfectly ordered, and any mixing of its elements on one kind of site, as in a solid solution, would usually lower the conductivity, and greatly if their masses differ widely.", "The conductivity is a mean over directions, for the perfect lattice as it is at 0 K, whether or not that survives to this temperature.", "The force constants were fitted to the forces in 78 randomly displaced supercells, with Born charges found by perturbation theory with r²SCAN.", "The strongest bonds set the cubic forces' share, which says little of a loosely held atom.", "The carriers' medians are weighted by the heat that each mode carries, and that of the free path needn't be the product of the other two. These medians follow whichever modes still carry the heat, so more scattering can raise them.", "The carriers' speed along a direction is only its part that way, and the figures that name no direction are of the mean.", "Branches are counted from the lowest at each wavevector.", "The phonons' mesh has 390 wavevectors, and a listed mode's share of the heat is that of all its equivalent wavevectors together. The modes nearest Γ also stand for the longer waves that the mesh misses, so their shares, and those of the lowest frequencies, depend on the mesh.", "Tunnelling between branches is in the conductivity, and is left out of the shares of the heat and of the medians.", "An element's sites are numbered in the order in which the structure lists them.", "Wavevectors q are in the reciprocal axes of the conventional cell.", "The remaining notes are on the crystal's structure and ground state.", "The gap in r²SCAN is typically 20 to 30% too narrow, by our tests."], "caution": "Some of these results are doubtful; see the notes after them.", "structure": {"cell": {"a": 3.896, "b": 17.251, "c": 12.275}, "sites": [["Sr", "4a", 0, 0.1079, 0], ["Sr", "4a", 0, 0.1251, 0.371], ["Zn", "4a", 0, 0.4451, 0.237], ["Zr", "4a", 0, 0.2106, 0.6656], ["S", "4a", 0, 0.0595, 0.6343], ["S", "4a", 0, 0.2851, 0.0246], ["S", "4a", 0, 0.3045, 0.3075], ["S", "4a", 0, 0.3546, 0.6798], ["S", "4a", 0, 0.4999, 0.4029]], "relaxed_in": "r²SCAN", "starting_structure": "a calculated one from the Alexandria database"}, "values": {"conductivity_W_per_m_K": 1.4, "conductivity_by_axis_W_per_m_K": {"a": 2.3, "b": 0.86, "c": 0.92}, "isotopically_pure_conductivity_W_per_m_K": 1.4, "conductivity_in_100_nm_grains_W_per_m_K": 1.1, "conductivity_by_axis_within_one_100_nm_grain_W_per_m_K": {"a": 2.0, "b": 0.64, "c": 0.69}, "frequency_below_which_heat_is_carried_in_100_nm_grains_cm-1": {"50%": 65, "90%": 158}, "percent_of_heat_by_the_lowest_three_branches_in_100_nm_grains": 45, "lattice_thermal_diffusivity_mm2_per_s": 0.82, "isochoric_heat_capacity_MJ_per_m3_K": 1.67, "heat_carriers": {"median_free_path_nm": 12, "median_speed_km_per_s": 2.2, "median_lifetime_ps": 5.7, "percent_of_heat_capacity_that_carries_half_the_heat": 0.88}, "heat_carriers_along_the_best_direction": {"median_speed_km_per_s": 1.7, "median_lifetime_ps": 3.1, "percent_of_heat_capacity_that_carries_half_the_heat": 2.2}, "heat_carriers_along_the_worst_direction": {"median_speed_km_per_s": 2.1, "median_lifetime_ps": 16, "percent_of_heat_capacity_that_carries_half_the_heat": 0.07}, "frequency_below_which_heat_is_carried_cm-1": {"50%": 42, "90%": 143}, "percent_of_heat_by_frequency_cm-1": {"0 to 20": 13, "20 to 40": 35, "40 to 60": 12, "60 to 80": 7, "80 to 100": 12, "100 to 120": 8, "120 to 140": 3, "140 to 160": 4, "160 to 180": 2, "over 180": 4}, "percent_of_heat_by_branch": {"1": 20, "2": 24, "3": 11, "4": 2, "5": 2, "6": 2, "7 to 54": 38}, "modes_that_carry_the_most_heat": [{"branch": 2, "at": "q = (1/13, 0, 0)", "equivalent_wavevectors": 2, "frequency_cm-1": 20, "speed_km_per_s": 3.0, "lifetime_ps": 45, "percent_of_heat": 3.8}, {"branch": 2, "at": "q = (0, 1/3, 0)", "equivalent_wavevectors": 2, "frequency_cm-1": 19, "speed_km_per_s": 2.8, "lifetime_ps": 47, "percent_of_heat": 3.4}, {"branch": 2, "at": "q = (1/13, 0, 1/5)", "equivalent_wavevectors": 4, "frequency_cm-1": 24, "speed_km_per_s": 2.8, "lifetime_ps": 26, "percent_of_heat": 2.9}, {"branch": 1, "at": "q = (0, 0, 1/5)", "equivalent_wavevectors": 2, "frequency_cm-1": 14, "speed_km_per_s": 2.6, "lifetime_ps": 55, "percent_of_heat": 2.6}, {"branch": 2, "at": "q = (1/13, 1/3, 1/5)", "equivalent_wavevectors": 8, "frequency_cm-1": 32, "speed_km_per_s": 2.6, "lifetime_ps": 15, "percent_of_heat": 2.6}, {"branch": 3, "at": "q = (0, 0, 1/5)", "equivalent_wavevectors": 2, "frequency_cm-1": 22, "speed_km_per_s": 4.0, "lifetime_ps": 22, "percent_of_heat": 2.6}, {"branch": 3, "at": "q = (0, 1/3, 0)", "equivalent_wavevectors": 2, "frequency_cm-1": 28, "speed_km_per_s": 4.1, "lifetime_ps": 17, "percent_of_heat": 2.5}, {"branch": 1, "at": "q = (1/13, 0, 1/5)", "equivalent_wavevectors": 4, "frequency_cm-1": 23, "speed_km_per_s": 2.6, "lifetime_ps": 25, "percent_of_heat": 2.5}], "heat_capacity_weighted_anharmonic_linewidth_percent_of_frequency": 4.2, "cubic_forces_at_classical_thermal_displacements_percent_of_harmonic": 20, "four_phonon_percent_of_heat_carrying_phonons_scattering": 15, "tunnelling_percent_of_conductivity": 17}, "ground_state": {"method": "r²SCAN", "program": "dft", "energy_above_hull_meV_per_atom": 20, "magnetic_order": "none"}, "notes_on_the_results": {"notes": ["The conductivity would be 23% higher without four-phonon scattering, and 2% lower in the relaxation-time approximation.", "Our own correction for the longest sound waves, which phono3py's mesh samples poorly, gives 12% of the conductivity.", "The grains' walls are taken to scatter every phonon. The conductivity in grains includes 0.23 W/(m K) of tunnelling, which was calculated again with the walls' scattering added to the modes' widths. The values by axis within one grain include tunnelling.", "Tunnelling isn't calculated again for the mean values without four-phonon scattering and with one isotope of each element, but is held at 0.23 W/(m K).", "By the fitted force constants, the lowest optical mode at Γ is 50 cm⁻¹, moving the atoms mostly along a, with 78% of its kinetic energy on Zr and 12% on S; and the lowest mode of the waves that double the cell, at q = (0, 0, 1/2), is 34 cm⁻¹, moving the atoms mostly along b, with 39% of its kinetic energy on Sr (21% on Sr1 and 18% on Sr2), 30% on S, 20% on Zr and 12% on Zn. Under 40 cm⁻¹ the fit can be off by tens of cm⁻¹, and can hide a weak instability. A mode can be low because its atoms are heavy, so these shares needn't show which atom is held most loosely.", "At 300 K its phonons are strongly damped. Heat then also shifts their frequencies, which is left out, and can change the value by a third or more.", "A separate calculation of its harmonic spectrum, by frozen waves, found no imaginary mode at its own wavevectors."]}, "run_times": {"this_property": ["Drawing of randomly displaced supercells: 2 s on 4 vCPUs (Intel Xeon).", "r²SCAN single point, 82 runs: from 13 s (72 atoms, 4 k-points) to 1.7 min (90 atoms, 2×2×2 k-mesh) on 16 vCPUs (Intel Xeon), summing to 38 min.", "r²SCAN DFPT permittivity and Born charges with their ground state (18 atoms, 81 k-points, further k-points of its own for the field's response): 80 s on 16 vCPUs (Intel Xeon).", "phono3py and FourPhonon, phonon Boltzmann transport with three-phonon scattering and randomly sampled four-phonon processes, after a fit of force constants to given forces (18 atoms, 390 three-phonon q-points): 5.3 min on 16 vCPUs (AMD EPYC).", "Together these used 12 vCPU-hours."]}}